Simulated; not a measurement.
{"formula": "Tl3VCl7", "space_group": "Cm", "property": "relaxed structure and formation energy", "method": {"name": "r²SCAN+U+rVV10 (U = 1 eV on V)", "program": "our DFT code", "known_error": "On oxides and halides with a U in our tests, it missed measured formation enthalpies by 0.03 eV per atom and volumes by 2% on average. Its competing phases and elements may have used any of our builds. Put on one zero, their energies agreed within 0.13 meV per atom in nine of ten, but about one magnetic run in fifty ended in another state."}, "notes": ["A learned potential took the relaxation's first steps, and DFT finished it. No distortion of lower symmetry was looked for, except any that an order of spins or orbitals brings, so the crystal may be unstable against one.", "The values with spin–orbit coupling rest on a further run, with no atom moved and the spins started along c. All the others leave it out. In our tests on six compounds, our DFT code and VASP differed by 0.01 eV per atom on average in the coupling's effect on the formation energy.", "The hull is built from a list of measured and predicted phases of these elements, in the same method. Most of those were relaxed by a learned potential and then loosely by DFT, which in a few left the potential's cell as it was.", "The energies of the metals with a U, and of O₂, F₂ and Cl₂, each have a shift that is fitted to measured formation enthalpies.", "A label such as Tl1 counts that element's sites, in the structure's order.", "The formation energy is relative to hcp Tl, V's fitted energy and Cl₂'s fitted energy.", "Our list of phases has no other structure of this formula, so none was compared.", "In our tests on five chlorides and bromides, the gap in r²SCAN with a U was up to 1.5 eV too narrow.", "r²SCAN+U+rVV10 can choose the wrong magnetic order, or give one to a crystal that really has none.", "A U can give moments to a compound with one d electron that really has none, as it does the metal SrVO₃, and VO₂, whose ions really pair."], "caution": "Some of these results are doubtful; see the notes after them.", "structure": {"cell": {"a": 9.411, "b": 9.798, "c": 7.163, "beta": 112.07}, "sites": [["Tl", "2a", 0, 0, 0], ["Tl", "4b", 0.0323, 0.2546, 0.4339], ["V", "2a", 0.5214, 0, -0.0753], ["Cl", "2a", 0.381, 0, 0.1234], ["Cl", "2a", 0.6612, 0, 0.7149], ["Cl", "2a", 0.9927, 0, 0.6093], ["Cl", "4b", 0.1877, 0.3306, 0.1173], ["Cl", "4b", 0.3682, 0.1728, 0.7252]], "relaxed_in": "r²SCAN+U+rVV10 (U = 1 eV on V)", "before_relaxation": {"source": "a calculated one from the Alexandria database", "space_group": "Cm", "cell": {"a": 10.526, "b": 9.545, "c": 7.893, "beta": 117.94}, "sites": [["Tl", "2a", 0, 0, 0], ["Tl", "4b", 0.0109, 0.282, 0.5206], ["V", "2a", 0.4984, 0, 0.0071], ["Cl", "2a", 0.3463, 0, 0.1458], ["Cl", "2a", 0.6547, 0, 0.8671], ["Cl", "2a", 0.9653, 0, 0.6166], ["Cl", "4b", 0.136, 0.3244, 0.2146], ["Cl", "4b", 0.3591, 0.1722, 0.7854]]}}, "values": {"formation_energy_eV_per_atom": -1.183, "energy_above_hull_meV_per_atom": 83, "band_gap_eV": 0.54, "gap_is_direct": false, "least_direct_gap_eV": 0.61, "density_g_per_cm3": 4.95, "volume_Å3_per_atom": 27.82, "magnetic_order": "ferromagnetic", "kind_of_order_is_decided_in_this_method": true, "net_moment_μB_per_formula_unit": 1.0, "formation_energy_with_spin_orbit_eV_per_atom": -1.136, "band_gap_with_spin_orbit_eV": 0.54, "dimensions_of_bonding": 3, "is_polar": true, "nearest_neighbours_Å": {"V–Cl": 2.28, "Tl–Cl": 2.77}, "neighbours": {"Tl1": "3 Cl (1 at 2.77, 1 at 3.07 and 1 at 3.35 Å) [TlCl₃, flat, with angles of 73, 83 and 156°; 6 more Cl at 3.63 to 3.74 Å]", "Tl2": "7 Cl at 2.88 to 3.29 Å", "V": "6 Cl (1 at 2.28, 2 at 2.33 and 3 at 2.34 Å) [VCl₆ octahedron]", "Cl1 and Cl2": "1 V at 2.28 to 2.34 Å and 3 Tl at 3.07 to 3.35 Å", "Cl3": "3 Tl (1 at 2.77 and 2 at 2.88 Å)", "Cl4 and Cl5": "1 V at 2.33 to 2.34 Å and 2 Tl at 3.11 to 3.29 Å"}, "shortest_distances_of_other_pairs_Å": {"Tl–Tl": 3.91}, "lowest_mixture_of_other_formulas": [{"formula": "Tl3V2Cl9", "space_group": "P6_3/mmc", "share_of_atoms": 0.424, "formation_energy_eV_per_atom": -1.391, "structure_is_by_analogy": true}, {"formula": "Tl2Cl3", "space_group": "Pnma", "share_of_atoms": 0.303, "formation_energy_eV_per_atom": -1.08, "structure_is_from": "the Materials Project"}, {"formula": "Tl2VCl6", "space_group": "I4/mmm", "share_of_atoms": 0.273, "formation_energy_eV_per_atom": -1.279, "structure_is_from": "Alexandria"}], "energy_above_that_mixture_meV_per_atom": 83}, "notes_on_the_results": {"notes": ["The crystal's relaxation moved far from the starting structure.", "Through its 3 Cl, Tl1 shares corners with 6 Tl (Tl–Cl–Tl 109 to 119°) and 2 V. Through its 7 Cl, Tl2 shares edges with 3 Tl and 2 V, and corners with 4 Tl and 2 V. Through its 6 Cl, V shares edges with 4 Tl, and corners with 6 Tl.", "Occupations of the d shells' natural orbitals, out of 1 for each spin, with U = 1 eV on V: V, majority 0.99, 0.40, 0.38, 0.28, 0.26 and minority 0.32 × 2, 0.16, 0.15, 0.10.", "The electrons with a U may settle in several states, and this is the lowest that a search found in this cell.", "The band gap is indirect, from a point near k = (0, 0.67, 0) to Γ. Both edges of the gap belong to the majority spin. The least direct gap within one spin lies at a point near k = (0, 0.58, 0). Here k is in the reciprocal axes of the conventional cell."]}, "run_times": {"relaxation_and_ground_state": ["The learned potential PET-OMat, first guess at the structure, which DFT may not use (11 atoms): 7 s on 4 vCPUs (Intel Xeon).", "Our DFT code, r²SCAN+U+rVV10 single point, 5 runs (11 atoms): from 12 s (18 k-points, spin-polarised, light settings) to 50 s (32 k-points, spin-polarised) on 4 vCPUs (Intel Xeon), summing to 2.4 min.", "Our DFT code, r²SCAN+U+rVV10 single point, 17 runs (spin-polarised): from 11 s (11 atoms, 96 k-points, light settings) to 65 s (22 atoms, 48 k-points, light settings) on 16 vCPUs, summing to 7.8 min.", "Our DFT code, r²SCAN+U+rVV10 search for the lowest filling of the orbitals, 2 runs (11 atoms, spin-polarised, light settings): 36 s (12 k-points) and 3.1 min (9 k-points) on 4 vCPUs (Intel Xeon).", "Our DFT code, r²SCAN+U+rVV10 relaxation, 4 runs (spin-polarised): from 66 s (11 atoms, 48 k-points, 17 steps) to 3.3 min (22 atoms, 72 k-points, 9 steps) on 16 vCPUs (Intel Xeon), summing to 9.3 min.", "Our DFT code, r²SCAN+U+rVV10 single point with band energies, 4 runs (11 atoms, spin-polarised): from 14 s (45 k-points, bands at 15 k-points) to 46 s (144 k-points, bands at 116 k-points) on 16 vCPUs (Intel Xeon), summing to 2.1 min.", "Our DFT code, r²SCAN+U+rVV10+SOC single point with band energies (11 atoms, 45 k-points, bands at 15 k-points): 37 s on 16 vCPUs (Intel Xeon).", "Together these used 5.7 vCPU-hours."]}}